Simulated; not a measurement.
{"formula": "Ca2AlTaO6", "space_group": "I4/m", "property": "band gap under pressure", "method": {"name": "r²SCAN, from cells of slightly less and more volume with the shape and atoms relaxed, at 0 K", "program": "dft", "known_error": "In our tests of r²SCAN on nine mostly stiff crystals without moments, the gap's dE/d ln V was on average 1.0 eV from the measured one and its dE/dP 7 meV per GPa, though a soft crystal's error per GPa can be many times that."}, "notes": ["The slopes leave out spin–orbit coupling, which can change them.", "The remaining notes are on the crystal's structure and ground state.", "In a wide-gap oxide of Ti, V, Nb, Ta, Mo or W, the gap in r²SCAN is typically 0 to 15% below the measured edge of absorption, by our tests.", "With spin–orbit coupling a gap in r²SCAN is usually too narrow, so it needn't be nearer the real one than the gap without."], "caution": "Some of these results are doubtful; see the notes after them.", "values": {"gap_slope_with_pressure_meV_per_GPa": 14.7, "gap_slope_with_log_volume_eV": -2.78, "least_direct_gap_slope_with_log_volume_eV": -2.99, "hydrostatic_bulk_modulus_GPa": 189}, "structure": {"cell": {"a": 5.36, "c": 7.723}, "sites": [["Ca", "4d", 0, 0.5, 0.25], ["Al", "2a", 0, 0, 0], ["Ta", "2b", 0, 0, 0.5], ["O", "4e", 0, 0, 0.2448], ["O", "8h", 0.1916, 0.2986, 0]], "relaxed_in": "r²SCAN", "starting_structure": "a calculated one, made by putting other elements into a structure from the Materials Project or the Crystallography Open Database and relaxing it with the learned potential PET-OMat"}, "ground_state": {"method": "r²SCAN", "program": "dft", "energy_above_hull_meV_per_atom": 15, "band_gap_eV": 4.53, "band_gap_with_spin_orbit_eV": 4.43, "magnetic_order": "none"}, "notes_on_the_results": {"notes": ["With 2% less and more volume (steps of 0.02 in ln V), and the shape and atoms relaxed, the pressure changes by +3.94 and −3.63 GPa, which is a bulk modulus of 189 GPa. Each 1% of volume changes a by 0.38% and c by 0.24%.", "The r²SCAN gap changes by +56 meV when squeezed and by −55 meV when stretched, so dE/d ln V is −2.78 eV and dE/dP is 14.7 meV per GPa.", "The least direct gap changes by +61 meV when squeezed and by −59 meV when stretched, so its dE/d ln V is −2.99 eV and its dE/dP is 15.8 meV per GPa.", "A small strain leads to a lower energy, so the structure may be unstable, and these results are for it with its symmetry kept.", "The remaining notes are on the crystal's structure and ground state.", "The crystal lies 15 meV per atom above another structure of this formula, one from OQMD in space group P2_1/c."]}, "run_times": {"this_property": ["r²SCAN relaxation in a fixed cell, 5 runs (10 atoms, 7×7×7 k-mesh): from 4 s (1 step) to 22 s (3 steps) on 16 vCPUs, summing to 43 s.", "r²SCAN single point with band energies, 3 runs (10 atoms, 75 k-points, bands at 43 k-points): 7 s each on 4 vCPUs (AMD EPYC), summing to 21 s.", "Together these used 13 vCPU-minutes."]}}